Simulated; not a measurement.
{"title": "In (adatom) + Si (top layer) → In (top layer) + Si (adatom), on Si₀.₇₅Ge₀.₂₅(001)-2×1, strained to the lattice of Si (−1.0%), with its path", "sort": "an adatom's exchange into the top layer", "process": "epitaxy on Si₀.₇₅Ge₀.₂₅ from the vapour, or its doping, pretreatment or contamination", "equation": "In (adatom) + Si (top layer) → In (top layer) + Si (adatom)", "surface": "Si₀.₇₅Ge₀.₂₅(001)-2×1, strained to the lattice of Si (−1.0%): rows of dimers, eight to a cell. It is clean. Before the step it holds one adatom, in the lowest place that was found outside the top layer. The displaced atom ends wherever the lowest path that was found leaves it, which needn't be its own lowest place.", "series": [{"series": "an adatom's exchange into the top layer, as the crystal changes (dopant: In; face: (001)-2×1; cover: none; strain: that of growth on Si)", "what_changes": "the crystal", "here": "Si₀.₇₅Ge₀.₂₅"}, {"series": "an adatom's exchange into the top layer, as the dopant changes (crystal: Si₀.₇₅Ge₀.₂₅; face: (001)-2×1; cover: none; strain: that of growth on Si)", "what_changes": "the dopant", "here": "In"}], "method": {"slab": "The slab has 7 atomic layers, and was built, before its strain, at the weighted mean of the r²SCAN+rVV10 lattice constants of Si and Ge. Its atoms are in one fixed random arrangement, apart from the site's, and other arrangements would give other values. Its lowest two layers are held, as is the underside's ending of H. The top's reconstruction and cover were chosen, and weren't tested against others. For this record DFT relaxed all but the 64 held atoms of the slab's 145 (InGe₂₇Si₈₅H₃₂), in a periodic cell of 15.37 by 15.37 Å at 90° (2.36 nm²) that is 25 Å high.", "dft": "Plane-wave PAW DFT in our DFT code, with a cutoff of 510 eV (around which the plane waves fade out), the single k-point (0.25, 0.25), Gaussian smearing of 0.02 eV and a dipole correction. Structures were converged on r²SCAN+rVV10's own forces, to 0.03 eV/Å unless a doubt says otherwise, by our optimiser, in which a learned potential only chooses the next point. Each energy is then a single point with a search for lower electronic states, magnetic ones included. The values in HSE06-D3(BJ), rev-vdW-DF2 and RPBE are such single points on r²SCAN+rVV10's structures, and not those methods' own minima or saddles. RPBE has no dispersion term, so can put a state that dispersion binds, as it does a large adsorbed molecule, far too high.", "search": "Paths were searched with the potential PET-MAD (PET-MAD-S 1.6, learned from r²SCAN without spin), with D3(BJ) added. It relaxed 45 chains of images to 5 given ends, and found 40 paths, repeats included. 4 of the lowest paths were then tried in DFT. The record gives one that runs downhill from the gas if there is one, and otherwise the lowest, preferring those without side reactions. Each saddle has a negative curvature in DFT, and was followed down on both sides. A lower path, or another reaction altogether, may exist.", "zero_point_terms": "They are harmonic, from the vibrations of 6 atoms at and around the reacting bonds, with all the others held. Each is for r²SCAN+rVV10's own states, and needn't suit a method whose value is between others. ", "warnings": "The optimiser's points go through the program's interface for dynamics, which can warn of a trajectory's energy whenever the search jumps to an unrelated structure. A real change of electronic state at a given structure shows against its single point, and is then listed as a doubt."}, "known_errors": ["This sort of step hasn't been checked against measurements. Where 17 of our saddles' energies from the gas were set against experiments, mostly for small molecules on silicon and metals, r²SCAN+rVV10 was off by 0.38 eV on average (70% of their mean size), and too low in 16. On the same structures the error was 0.30 eV (55%) in rev-vdW-DF2, 0.28 eV (51%) in RPBE.", "In 94 random steps of this kind, a second search with two to four times the tries found a path more than 0.1 eV lower, or one with no barrier, in 6, where barriers averaged 1.0 eV. Six slower ones hadn't ended, and neither search can find a mechanism that wasn't among its routes.", "On our structures, mostly of non-metals, VASP's single points repeated 133 of r²SCAN+rVV10's barriers to 0.008 eV on average (1% of their mean size), and 159 reaction energies to 0.012 eV (1%). A finer k-mesh moved such values by under 0.01 eV on average (under 1%), and by 0.17 eV at most.", "Energies are electronic ones, extrapolated to no smearing, with no zero-point, thermal or entropy terms and no spin–orbit coupling. They hold for this slab and coverage, and the slab's size wasn't varied for this case."], "doubts": ["Some of these results are doubtful; see the notes after them."], "reacting_bonds": {"site_and_mechanism": "the In adatom takes a top Si atom's place, and pushes it out onto the surface"}, "outcome": "Two saddles were found on the path.", "values": [{"quantity": "barrier", "definition": "The energy of saddle 2 less that of the surface before the step. It's the path's largest rise from a minimum to a later saddle.", "eV": {"r²SCAN+rVV10": 1.66, "HSE06-D3(BJ)": 1.82, "rev-vdW-DF2": 1.79, "RPBE": 1.84}, "agreement": "The slab's 3 methods with dispersion span 0.16 eV, or 10% of r²SCAN+rVV10's value.", "zero_point_term_to_add_eV": {"r²SCAN+rVV10": -0.02}}, {"quantity": "reverse barrier", "definition": "The energy of saddle 1 less that of intermediate 2. It's the largest such rise on the way back from the path's end.", "eV": {"r²SCAN+rVV10": 0.61, "HSE06-D3(BJ)": 0.58, "rev-vdW-DF2": 0.57, "RPBE": 0.57}, "agreement": "The slab's 3 methods with dispersion span 0.04 eV, or 7% of r²SCAN+rVV10's value.", "zero_point_term_to_add_eV": {"r²SCAN+rVV10": 0.0}}, {"quantity": "reaction energy", "definition": "The energy of the path's end less that of the surface before the step. It's negative where the step releases energy. The product is the minimum in which this path ends, and may not be the lowest.", "eV": {"r²SCAN+rVV10": 1.27, "HSE06-D3(BJ)": 1.52}, "zero_point_term_to_add_eV": {"r²SCAN+rVV10": -0.01}}, {"quantity": "reaction energy to the lowest product found", "definition": "The same equation's energy, to the lowest product of a separate search over sites and conformers, which a learned potential proposed and DFT relaxed. No path to that product was calculated. This case's series take this value. In it Si5 is bonded to Si8, Si4 and Si20; In145 is bonded to Si6, Si21 and Ge17.", "eV": {"r²SCAN+rVV10": 0.84, "HSE06-D3(BJ)": 0.98, "rev-vdW-DF2": 0.92, "RPBE": 1.0}, "agreement": "The slab's 3 methods with dispersion agree on the sign, and span 0.14 eV, or 17% of r²SCAN+rVV10's value. RPBE, without dispersion, has the same sign as r²SCAN+rVV10."}], "rate_constants": {"about": "log₁₀ of rates in s⁻¹ over one saddle at one site, by harmonic transition-state theory. Each takes its method's energies, and r²SCAN+rVV10's quantum vibrations of the atoms that the zero-point terms cover, with those under 50 cm⁻¹ raised to that. The spread is that of the methods with dispersion. It isn't the whole error, since tunnelling, other paths, anharmonic motion and the other atoms' entropy are left out. None is given where a barrier is too low for the theory, or from a molecule that the method binds by under 3kT. They haven't been checked against measurements, and aren't rates of growth or etching.", "tables": [{"of": "From the surface before the step over saddle 2. ", "rates": [{"celsius": 400, "log10_per_second": {"r²SCAN+rVV10": 0.1, "HSE06-D3(BJ)": -1.1, "rev-vdW-DF2": -0.9, "RPBE": -1.2}, "spread_in_decades": 1.2}, {"celsius": 600, "log10_per_second": {"r²SCAN+rVV10": 2.9, "HSE06-D3(BJ)": 2.0, "rev-vdW-DF2": 2.2, "RPBE": 1.9}, "spread_in_decades": 0.9}, {"celsius": 800, "log10_per_second": {"r²SCAN+rVV10": 4.7, "HSE06-D3(BJ)": 4.0, "rev-vdW-DF2": 4.1, "RPBE": 3.9}, "spread_in_decades": 0.7}, {"celsius": 1000, "log10_per_second": {"r²SCAN+rVV10": 5.9, "HSE06-D3(BJ)": 5.3, "rev-vdW-DF2": 5.4, "RPBE": 5.2}, "spread_in_decades": 0.6}]}, {"of": "Backwards from intermediate 2 over saddle 1.", "rates": [{"celsius": 400, "log10_per_second": {"r²SCAN+rVV10": 8.0, "HSE06-D3(BJ)": 8.2, "rev-vdW-DF2": 8.3, "RPBE": 8.3}, "spread_in_decades": 0.3}, {"celsius": 600, "log10_per_second": {"r²SCAN+rVV10": 9.1, "HSE06-D3(BJ)": 9.2, "rev-vdW-DF2": 9.3, "RPBE": 9.3}, "spread_in_decades": 0.2}, {"celsius": 800, "log10_per_second": {"r²SCAN+rVV10": 9.7, "HSE06-D3(BJ)": 9.8, "rev-vdW-DF2": 9.9, "RPBE": 9.9}, "spread_in_decades": 0.2}, {"celsius": 1000, "log10_per_second": {"r²SCAN+rVV10": 10.2, "HSE06-D3(BJ)": 10.2, "rev-vdW-DF2": 10.3, "RPBE": 10.3}, "spread_in_decades": 0.1}]}]}, "notes": ["Where two minima follow each other on the path, the saddle between them wasn't located. They can differ in conformation or in bonding.", "HSE06-D3(BJ)'s values are less sure, since the program warned of the surface before the step, saddle 1, intermediate 2, saddle 2 and the path's end (dispersion reference change)."], "states": {"about": "All of these are r²SCAN+rVV10's, unless a key names another method. An atom's number is its place in the cell, and a bonded neighbour is any atom within about 1.3 times the sum of the covalent radii, which at a saddle can be a mere contact. Energies count from the surface before the step, with any arriving gas far away. An imaginary wavenumber is from DFT's curvature along a direction that the optimiser's model gave, so its size is a lower limit. Bader's charges are left out where their basins were doubtful, and on a slab with covalent bonds between like atoms, where their signs can mislead. Löwdin's are on another scale, and are too positive by the electrons that their orbitals miss, as their mean shows. Atoms' moments are Hirshfeld's. A slab's gap and edges are those of the whole thin slab at its k-points, surface states and underside included, so they aren't the material's own. Those points omit Γ, so they can overstate even the slab's gap, and serve only to compare states. The dipole is the whole cell's, and is positive where its positive end is on top.", "in_order": [{"state": "the surface before the step", "is": "a minimum", "energy_eV": 0.0, "bonded_neighbours_Å": {"Si8": "Si24 2.36, Si20 2.36, Ge7 2.59, In145 2.68", "In145": "Si8 2.68, Si5 2.71"}, "loewdin_charges_e": {"Si8": 0.04, "In145": 0.4, "mean of all atoms": 0.04}, "moments_muB": {"cell": 1.0, "Si6": 0.6}, "gap_eV": {"r²SCAN+rVV10": 0.75, "HSE06-D3(BJ)": 1.11}, "band_edges_from_the_vacuum_eV": {"r²SCAN+rVV10": {"highest_filled": -5.12, "lowest_empty": -4.36}, "HSE06-D3(BJ)": {"highest_filled": -5.24, "lowest_empty": -4.14}}, "dipole_e_Å": -0.01}, {"state": "the path's start", "is": "a minimum", "energy_eV": 0.0}, {"state": "intermediate 1", "is": "a minimum", "energy_eV": 1.54, "other_bonds_since_the_reactants": "Si8–Si12, Si20–In145 and Si24–In145 formed, and Si5–In145 and Si8–Si20 parted"}, {"state": "saddle 1", "is": "a saddle", "energy_eV": 1.66, "imaginary_wavenumber_per_cm": 61, "bonded_neighbours_Å": {"Si8": "Si12 2.38, Si24 2.66, In145 2.45, Ge7 2.92", "In145": "Si8 2.45, Si20 2.49, Si24 2.64, Ge7 3.23"}, "loewdin_charges_e": {"Si8": 0.07, "In145": 0.21, "mean of all atoms": 0.04}, "moments_muB": {"cell": 1.0, "Si11": 0.54}, "gap_eV": {"r²SCAN+rVV10": 0.5, "HSE06-D3(BJ)": 0.85}, "dipole_e_Å": -0.21, "other_bonds_since_the_reactants": "Ge7–In145, Si8–Si12, Si20–In145 and Si24–In145 formed, and Si5–In145 and Si8–Si20 parted"}, {"state": "intermediate 2", "is": "a minimum", "energy_eV": 1.05, "bonded_neighbours_Å": {"Si8": "Si12 2.34, Si24 2.41, In145 2.67", "In145": "Si20 2.62, Si8 2.67, Si24 2.76, Ge7 2.73"}, "loewdin_charges_e": {"Si8": 0.01, "In145": 0.19, "mean of all atoms": 0.04}, "moments_muB": {"cell": 1.0, "Si8": 0.4}, "gap_eV": {"r²SCAN+rVV10": 0.48, "HSE06-D3(BJ)": 0.8}, "dipole_e_Å": -0.2, "other_bonds_since_the_reactants": "Ge7–In145, Si8–Si12, Si20–In145 and Si24–In145 formed, and Si5–In145, Ge7–Si8 and Si8–Si20 parted"}, {"state": "saddle 2", "is": "a saddle", "energy_eV": 1.66, "imaginary_wavenumber_per_cm": 81, "bonded_neighbours_Å": {"Si8": "Si12 2.29, Si24 2.74, Si11 2.90, In145 2.73", "In145": "Si20 2.61, Si24 2.70, Si8 2.73, Ge7 2.69"}, "loewdin_charges_e": {"Si8": 0.13, "In145": 0.17, "mean of all atoms": 0.04}, "moments_muB": {"cell": -1.0, "Si5": -0.44, "Si6": 0.43, "Si11": -0.37}, "gap_eV": {"r²SCAN+rVV10": 0.46, "HSE06-D3(BJ)": 0.73}, "dipole_e_Å": -0.16, "other_bonds_since_the_reactants": "Ge7–In145, Si8–Si11, Si8–Si12, Si20–In145 and Si24–In145 formed, and Si5–In145, Ge7–Si8 and Si8–Si20 parted"}, {"state": "the path's end", "is": "a minimum", "energy_eV": 1.27, "bonded_neighbours_Å": {"Si8": "Si12 2.31, Si11 2.32, In145 3.01", "In145": "Si24 2.61, Si20 2.71, Si8 3.01, Ge7 2.73, Ge23 3.29"}, "loewdin_charges_e": {"Si8": 0.09, "In145": 0.19, "mean of all atoms": 0.04}, "moments_muB": {"cell": 1.0, "Si5": 0.44, "Si6": -0.39, "Ge7": 0.13, "Si12": 0.12}, "gap_eV": {"r²SCAN+rVV10": 0.26, "HSE06-D3(BJ)": 0.43}, "dipole_e_Å": -0.14, "other_bonds_since_the_reactants": "Ge7–In145, Si8–Si11, Si8–Si12, Si20–In145, Ge23–In145 and Si24–In145 formed, and Si5–In145, Ge7–Si8, Si8–Si20 and Si8–Si24 parted"}]}, "structures": {"about": "Positions in Å of the reacting groups and the atoms that hold them, with the vacuum along +z. The slab is periodic in its plane, so two bonded atoms may be printed a cell apart. The minima and saddles are r²SCAN+rVV10's.", "the path's start": "Si5 15.98 3.86 15.16; Ge7 8.47 3.85 15.78; Si8 10.95 3.83 15.04; Si11 8.76 7.72 14.71; Si12 11.00 7.66 15.37; Si20 11.43 1.83 13.87; Ge23 7.83 5.65 14.08; Si24 11.42 5.84 13.90; In145 13.43 3.86 16.08", "saddle 1": "Si5 15.99 3.85 15.46; Ge7 8.23 4.25 15.84; Si8 10.73 5.68 16.36; Si11 8.20 7.83 14.98; Si12 10.53 7.64 15.03; Si20 11.51 1.51 13.85; Ge23 7.69 5.77 13.95; Si24 11.35 5.87 13.78; In145 11.32 3.62 15.16", "saddle 2": "Si5 16.23 3.86 15.10; Ge7 7.73 3.78 15.76; Si8 10.76 6.35 16.46; Si11 8.56 7.56 15.01; Si12 10.88 7.92 14.80; Si20 11.40 1.89 13.98; Ge23 7.71 5.56 14.01; Si24 11.43 5.92 13.84; In145 10.38 3.90 15.30", "the path's end": "Si5 16.22 3.87 15.10; Ge7 7.68 3.83 15.74; Si8 9.85 6.70 16.69; Si11 8.42 7.61 15.11; Si12 11.01 7.77 15.01; Si20 11.34 1.90 14.01; Ge23 7.76 5.63 13.96; Si24 11.55 5.89 13.82; In145 10.36 4.09 15.28"}, "notes_on_the_results": {"doubts": ["In at least one state a bare dimer is flat, with opposed spins, where the clean face's are buckled. ", "Intermediate 1 lies 1.54 eV above the path's start. No path up to it was converged, so a higher saddle may lie there.", "The program warned of the lowest product in HSE06-D3(BJ) (dispersion reference change)."]}, "run_times": ["relaxations with the learned potential PET-MAD and D3(BJ), 5 runs (145 atoms): 86 to 790 s each on 8 vCPUs (AMD EPYC).", "r²SCAN+rVV10 relaxation in our DFT code, with the learned potential PET-MAD choosing the steps, 12 runs (145 atoms): 230 to 997 s each on 16 vCPUs (AMD EPYC, Intel Xeon).", "r²SCAN+rVV10 single point in our DFT code, with a search for lower electronic states, 18 runs (145 atoms): 152 to 625 s each on 16 vCPUs (AMD EPYC, Intel Xeon, Intel Xeon 6975P-C).", "search for the step's paths with the learned potential PET-MAD and D3(BJ), 2 runs (145 atoms): 7,981 to 9,691 s each on 16 vCPUs (AMD EPYC).", "r²SCAN+rVV10 search for saddles and their ends in our DFT code, with the learned potential PET-MAD choosing the steps, 2 runs (145 atoms): 26,262 to 54,333 s each on 16 vCPUs (AMD EPYC, Intel Xeon).", "search for the lowest product with the learned potential PET-MAD and D3(BJ) (145 atoms): 114 s on 16 vCPUs (AMD EPYC).", "rev-vdW-DF2 single point in our DFT code, with a search for lower electronic states, 5 runs (145 atoms): 121 to 277 s each on 16 vCPUs (AMD EPYC, Intel Xeon, Intel Xeon 6975P-C).", "RPBE single point in our DFT code, with a search for lower electronic states, 5 runs (145 atoms): 87 to 154 s each on 16 vCPUs (AMD EPYC, Intel Xeon 6975P-C).", "HSE06-D3(BJ) single point in our DFT code, with a search for lower electronic states, 5 runs (145 atoms): 24 to 34 s each on one H100.", "r²SCAN+rVV10 force constants by finite differences in our DFT code, 7 runs (145 atoms): 752 to 2,752 s each on 16 vCPUs (AMD EPYC, Intel Xeon 6975P-C, Intel Xeon Platinum 8488C).", "rev-vdW-DF2 single points on 3 structures in our DFT code, with a search for lower electronic states (145 atoms): 755 s on 16 vCPUs (Intel Xeon).", "RPBE single points on 3 structures in our DFT code, with a search for lower electronic states (145 atoms): 720 s on 16 vCPUs (Intel Xeon).", "HSE06-D3(BJ) single points on 3 structures in our DFT code, with a search for lower electronic states (145 atoms): 77 s on one H100."]}